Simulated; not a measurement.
{"formula": "Cs2AgBiCl6", "space_group": "Fm-3m", "property": "relaxed structure and ground state", "method": {"name": "MS2", "program": "VASP 6.6.1", "in_general": "The crystal is relaxed with density functional theory in VASP, a plane-wave PAW code, using MS2, a meta-GGA functional, with spin. DFT starts from a learned potential's guess (PET-MAD or PET-OMat) where that lies near the starting structure, and from the starting structure too where the guess goes far. A few collinear magnetic orders are tried wherever a moment survives, and the relaxation keeps the starting symmetry unless such an order lowers it. All this is at 0 K, for perfectly ordered crystals, without zero-point energy, spin–orbit coupling, a Hubbard U or long-range dispersion forces. VASP gives the energies, forces and stresses, and our own optimiser moves the atoms and the cell, with the stress corrected for the finite cutoff. In our tests, runs on one structure settled in states up to 0.17 eV per atom apart, and volumes were up to 8% too small.", "caveats": ["Spin–orbit coupling, which is left out, may narrow this gap. In our tests on 266 insulators with bismuth, pooled over methods from PBE and r²SCAN to hybrids and G₀W₀, it took 0.45 eV off the gap in the median, and up to 1.7."]}, "values": {"volume_Å3_per_atom": 31.57, "density_g_per_cm3": 4.18, "formation_energy_eV_per_atom": -1.433, "band_gap_eV": 1.99, "least_direct_gap_eV": 2.98, "magnetic_order": "none"}, "structure": {"cell": {"a": 10.809}, "sites": [["Cs", "8c", 0.25, 0.25, 0.25], ["Ag", "4a", 0, 0, 0], ["Bi", "4b", 0.5, 0.5, 0.5], ["Cl", "24e", 0.2497, 0, 0]], "relaxed_in": "MS2", "starting_structure": "a measured one from the Crystallography Open Database", "before_relaxation": {"space_group": "Fm-3m", "cell": {"a": 10.793}, "sites": [["Cs", "8c", 0.25, 0.25, 0.25], ["Ag", "4a", 0, 0, 0], ["Bi", "4b", 0.5, 0.5, 0.5], ["Cl", "24e", 0.2522, 0, 0]]}}, "measured": ["Measured at an unlisted temperature: a = 10.793 Å (Gao et al., RSC Advances, 2024; COD 7249637). The relaxed volume is 0.5% larger. In the measured cell, the relaxed fractional coordinates put every atom within 0.03 Å of its measured place."], "notes_on_the_results": {"notes": ["Relaxed Cs₂AgBiCl₆: space group Fm-3m, 10 atoms in the primitive cell, 31.57 Å³ per atom, 4.18 g/cm³", "Neighbours: Cs has 12 Cl at 3.82 Å [CsCl₁₂ cuboctahedron]. Ag has 6 Cl at 2.70 Å [AgCl₆ octahedron]. Bi has 6 Cl at 2.71 Å [BiCl₆ octahedron]. Cl has 1 Ag at 2.70 Å, 1 Bi at 2.71 Å (Ag–Cl–Bi 180°) and 4 Cs at 3.82 Å.", "Formation energy: −1.433 eV per atom, from bcc Cs (space group Im-3m), fcc Ag (space group Fm-3m), rhombohedral Bi (space group R-3m) and Cl₂ molecules.", "Magnetism: no moments survive from a start with parallel spins.", "Band gap (MS2): 1.99 eV, indirect, from X to L. The least direct gap is 2.98 eV, at a point near k = (0.76, 0.5, 0.24). Spin–orbit coupling, which is left out, may narrow this gap. In our tests on 266 insulators with bismuth, pooled over methods from PBE and r²SCAN to hybrids and G₀W₀, it took 0.45 eV off the gap in the median, and up to 1.7. Here k is in the reciprocal axes of the conventional cell."]}, "run_times": {"this_calculation": ["VASP, MS2 single point, 2 runs (10 atoms): 1.7 min (16 k-points, spin-polarised, light settings) and 2.7 min (4×4×4 k-mesh) on 4 vCPUs (AMD EPYC).", "The learned potential PET-OMat, finite-difference Hessian to precondition DFT's relaxation (10 atoms): 9 s on 4 vCPUs (AMD EPYC).", "VASP, MS2 relaxation (10 atoms, 16 k-points, 3 steps): 2.4 min on 16 vCPUs (AMD EPYC).", "VASP, MS2 single point with band energies (10 atoms, 3×3×3 k-mesh, bands at 49 k-points): 15 min on 4 vCPUs (AMD EPYC).", "Together these used 1.9 vCPU-hours."]}}